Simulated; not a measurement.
{"formula": "NaTlCuI3", "space_group": "P2_1/m", "property": "Bader charges", "method": {"name": "r²SCAN+rVV10, with Bader's analysis of the density", "program": "our DFT code", "known_error": "In our tests on over 100 crystals, our DFT code's and VASP's mean charges of an element differed by 0.01 e in the median, and by about 0.3 e at most, in perchlorates, where our DFT code's match a calculation with all the electrons."}, "notes": ["Sites are numbered by element in the order of the structure's list, and are given only where an element's atoms differ by 0.05 e or more.", "A Bader charge is not an oxidation state: in a salt it's usually smaller, and in an alloy it also counts how the atoms share the space.", "Our own script averages the atoms' charges, and gives any maximum of the density on a bond between two like atoms of a non-metal or metalloid to those atoms.", "The values leave out spin–orbit coupling.", "The remaining notes are on the crystal's structure and ground state.", "r²SCAN binds monovalent Cu in halides too weakly against divalent Cu and the metal, by 0.3 to 0.5 eV for each Cu atom in our tests against measurement. So it makes the real CuCl, CuBr and CuI unstable, and halides with less Cu too stable.", "r²SCAN+rVV10 puts Cu's and Ag's filled d levels too high, so such a compound's gap is typically 1 to 2 eV too narrow, and can close.", "With spin–orbit coupling a gap in r²SCAN+rVV10 is usually too narrow, so it needn't be nearer the real one than the gap without."], "values": {"mean_charges_e": {"Na": 0.86, "Tl": 0.6, "Cu": 0.36, "I": -0.61}, "charges_of_unlike_sites_e": {"I1": -0.74, "I2": -0.44, "I3": -0.64}, "mean_basin_volumes_Å3": {"Na": 9.9, "Tl": 31.7, "Cu": 15.1, "I": 46.8}}, "structure": {"cell": {"a": 9.803, "b": 4.341, "c": 9.792, "beta": 104.29}, "sites": [["Na", "2e", 0.1572, 0.25, 0.136], ["Tl", "2e", 0.6882, 0.25, 0.2202], ["Cu", "2e", 0.5625, 0.25, 0.571], ["I", "2e", 0.0524, 0.25, 0.8088], ["I", "2e", 0.2917, 0.25, 0.4745], ["I", "2e", 0.6054, 0.25, 0.8532]], "relaxed_in": "r²SCAN+rVV10", "starting_structure": "a calculated one from the Alexandria database"}, "ground_state": {"method": "r²SCAN+rVV10", "program": "our DFT code", "energy_above_hull_meV_per_atom": 33, "magnetic_order": "none"}, "notes_on_the_results": {"notes": ["The basins leave out 2% of the cell, where the density is under 0.001 electrons per bohr³."]}, "run_times": {"this_property": ["Our DFT code, r²SCAN+rVV10 single point with Bader charges (12 atoms, 90 k-points): 16 s on 16 vCPUs (Intel Xeon)."]}}